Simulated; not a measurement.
{"formula": "AgCuAl2O4", "space_group": "P-6m2", "property": "point defect", "of": {"defect": "Sr on Ag's site"}, "method": {"name": "HSE06 supercell at one k-point, with the atoms held where r²SCAN left them after a search in PBEsol, and corrected for its size", "program": "VASP 6.6.1, with our DFT code for the band gap and the permittivities, and pydefect 0.10.1 for the correction", "known_error": "Twenty donors' levels were 0.13 eV from measured ones on average, but the eight deeper than 0.1 eV were 0.3 off and the worst 1.2."}, "notes": ["Charges from +1 to −1 were calculated, in a supercell of 96 atoms whose images lie 9.9 Å apart. There, at one mean-value k-point, away from Γ, VASP relaxed seven defect structures with PBEsol, and then, with r²SCAN, the best at each charge that the defect held. A relaxation stops, often at its first step in the second functional, once it is predicted to gain under 4 meV more in the first or 8 meV in the second, and that gain is counted. One that runs out of steps may have up to 50 meV left. The size correction (after Kumagai and Oba) uses a static permittivity of 7.4 to 10.7 by axis.", "Only the nearest neighbours are listed, so longer bonds may be left out.", "The remaining notes are on the crystal's structure and ground state.", "r²SCAN binds monovalent Cu in oxides too weakly against divalent Cu and the metal, by about 0.1 eV for each Cu atom in our test against measurement. So it makes Cu₂O unstable against CuO and Cu, though the real one is stable.", "r²SCAN puts Cu's and Ag's filled d levels too high, so such a compound's gap is typically 0.8 to 1.5 eV too narrow, and can close."], "caution": "Some of these results are doubtful; see the notes after them.", "values": {"host_band_gap_eV": 2.34, "stable_charges": [1, 0], "transition_levels": [{"charges": "+1/0", "above_valence_band_eV": null, "below_conduction_band_eV": null}]}, "structure": {"cell": {"a": 2.864, "c": 11.775}, "sites": [["Ag", "1a", 0, 0, 0], ["Cu", "1d", "1/3", "2/3", 0.5], ["Al", "2i", "2/3", "1/3", 0.2606], ["O", "2g", 0, 0, 0.1794], ["O", "2h", "1/3", "2/3", 0.3421]], "relaxed_in": "r²SCAN", "starting_structure": "a calculated one from the Open Quantum Materials Database"}, "ground_state": {"method": "r²SCAN", "program": "our DFT code", "energy_above_hull_meV_per_atom": 27, "magnetic_order": "none"}, "notes_on_the_results": {"notes": ["VASP then ran HSE06 on three of the defect's structures and on the perfect cell, with the atoms held. Those are the states that were stable in r²SCAN or might become so, and the hybrid hasn't tested any other charge. The valence-band top is the perfect cell's highest level, moved by r²SCAN's step from its k-point to the true top, and the gap of 2.3 eV is HSE06's by our DFT code.", "A carrier that is widely spread in r²SCAN isn't shown to be localised in the hybrid. In so small a cell its exchange with itself and the size correction then make its level too deep, so that isn't settled.", "As the Fermi level rises through the gap, the defect's charge goes from +1 to 0. (+1/0) isn't settled, and came out 2.14 eV above the valence-band top and 0.19 eV below the conduction-band bottom. No negative state was found to be stable in the gap (though the crossing (0/−1) lies only 0.15 eV inside the conduction band).", "Counting from the valence-band top, the study from r²SCAN's energies, in the same gap, has (+1/0) not settled.", "At a charge of +1, it has 2 O at 2.26 Å, where Ag had 2 O at 2.11 Å. At a charge of 0, with one unpaired electron, it has 2 O at 2.26 Å, where Ag had 2 O at 2.11 Å.", "At a charge of 0 the structure wasn't relaxed in the hybrid, and may spread the electron too far in so polar a crystal, so its level may be deeper.", "At a charge of −1 the extra electrons spread widely from each of the search's usual starting structures that settled in PBEsol, whose conduction band lies too low. So three distorted starting structures were relaxed again at a k-point where that band lies 0.32 eV higher. None gave a settled structure with those electrons localised in the gap. A DX centre isn't ruled out."]}, "run_times": {"this_property": ["Our DFT code, r²SCAN single point (8 atoms, 128 k-points): 7 s on 4 vCPUs (AMD EPYC).", "Our DFT code, HSE06 single point with band energies (8 atoms, 300 k-points, bands at 4 k-points): 55 s on 16 vCPUs (AMD EPYC).", "Our DFT code, r²SCAN single point with band energies (8 atoms, 300 k-points, bands at 4 k-points): 6 s on 4 vCPUs (AMD EPYC).", "Our DFT code, r²SCAN DFPT Γ-point phonons, permittivity and Born charges with their ground state (8 atoms, 300 k-points, further k-points of its own for the field's response): 18 s on 16 vCPUs (AMD EPYC).", "pydefect, finite-size charge corrections, 12 runs: 2 to 4 s each on 4 vCPUs, summing to 32 s.", "Its runs, timed or not, include those on the perfect crystal, and the semilocal search for the defect's structures."]}}